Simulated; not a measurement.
{"fragment": "cyclo[CH(SiCl3)CHCHCHCH]", "formula": "SiC5H5Cl3", "face": "C49-TiSi₂(021)", "about": "Part of a network of reactions for the thermal atomic layer deposition of TiSi2 on itself. The slab was cut from the crystal at rev-vdW-DF2's lattice (a = 3.537, b = 13.585, c = 3.572 Å), and is 8.6 Å thick, with its lowest 56% of atoms held and Si outermost. In rev-vdW-DF2 it had the lowest surface energy, by only 0.1%, of 34 endings of 9 low-index faces that aren't polar, each in its smallest cell, at chemical potentials midway between those of the film's equilibria with its two neighbouring solids. In rev-vdW-DF2's tests of this slab with Cl, CO and an adatom, a finer k-mesh than the energies' moved an energy of adsorption by up to 0.010 eV (0.7%), a wider cell (where the site was the same) by 0.01 eV (0.8%), and more held layers by 0.04 eV (3.3%), where the percentages are of those energies' mean size. By rev-vdW-DF2's static energies this ending would take up more Si even at the film's Si-poor limit, so a lone fragment here binds to a face that would probably be partly covered. The solid TiSi2 of a cycle's reactions is the usual form, against which this one's static energy is -0.015 eV an atom in rev-vdW-DF2. The film is taken to be this form of the crystal, though it may grow in another, or be amorphous.", "method": "Plane-wave PAW DFT. rev-vdW-DF2 made the structures and vibrations, from starts that learned potentials proposed, and r²SCAN+rVV10, optB88-vdW and RPBE are single points on those structures. optB88-vdW is close kin to rev-vdW-DF2, so their agreement shows little, and RPBE has no dispersion, so it binds large fragments too weakly. A star marks what is adsorbed. Each fragment is alone in its cell on a clean face, where a film that grows is crowded and rough. Energies are electronic, with no zero-point energy unless they say so. The slab is Ti30Si60, with its lowest 50 atoms held, in a cell of 1.36 nm² by 27.5 Å, with a dipole correction. Its k-mesh is 2×2 shifted for structures and 3×3 for energies, which are extrapolated from a Gaussian smearing of 0.2 eV. Each energy had a search for lower electronic states. rev-vdW-DF2's also tested for a magnet, and the other methods have spin only where it found one. Free molecules and solids were relaxed in rev-vdW-DF2 too, in cells and meshes of their own, and each method has one cutoff for them and the slab. Atoms count as bonded within 1.22 times the sum of their covalent radii plus 0.1 Å, and hollows of different stacking aren't told apart. Wavenumbers are with the slab held still, so by the reduced mass the stretch of a bond to one of its atoms is too low, by up to about half where that atom is much the lighter.", "search": "The learned potential PET-MAD relaxed 112 starts, which were made by bringing the free molecule down onto the face, so a form that lies behind a barrier isn't among them. It then tried 96 changes to the lowest. Another learned potential relaxed 144 more starts. DFT relaxed 5 of the proposed structures.", "known_errors": ["Against 9 binding energies of H, O and small molecules on Ru, Rh and Ir, derived from measurements, the mean absolute error was 0.33 eV (29% of the mean size) in rev-vdW-DF2, 0.49 (43%) in r²SCAN+rVV10, 0.33 (29%) in optB88-vdW and 0.29 (25%) in RPBE. In rev-vdW-DF2, all of them were too strong. RPBE's error is mostly that of NH₃ and two alkanes, which it binds too weakly or not at all. In rev-vdW-DF2, 7 differences between them of over 0.2 eV (0.61 on average) were 25% off, and 100% had the right sign. So rev-vdW-DF2 missed our pass mark (0.2 eV and 25%, with differences under 50% off and 85% right in sign). Trends between faces are barely tested. No measured case had a halogen, a precursor or a large ligand, or was on Mo or a compound.", "A random 75 early fragments were searched again, about three times as hard and from another seed. In rev-vdW-DF2 that found a state over 0.1 eV lower (3% of a mean formation energy) in 6 of them, by at most 0.8 eV. The larger ones among them had had about 50 to 65 starts on PET-MAD, where later ones have 112."], "adsorption_energy_eV": {"reaction": "cyclo[CH(SiCl3)CHCHCHCH](g) → cyclo[CH(SiCl3)CHCHCHCH]*", "rev-vdW-DF2": -1.21, "r²SCAN+rVV10": -1.37, "optB88-vdW": -1.26, "RPBE": 0.23, "range": "1.60 eV, 157% of their mean size (0.16 eV without RPBE)", "signs": "differ, but only by RPBE's"}, "formation_energy_eV": {"reaction": "3 HCl(g) + SiH4(g) + 5 CH4(g) → cyclo[CH(SiCl3)CHCHCHCH]* + 11 H2(g)", "rev-vdW-DF2": 2.23, "r²SCAN+rVV10": 2.71, "optB88-vdW": 2.06, "RPBE": 4.75, "range": "2.69 eV, 92% of their mean size (0.65 eV without RPBE)", "signs": "agree"}, "desorption": {"about": "Whole, by detailed balance with an ideal gas, assuming that every collision sticks with no barrier, on 15 sites a nm². It may react sooner. The adsorbate's atoms vibrate harmonically on a rigid slab, with imaginary modes and those under 50 cm⁻¹ raised to that, which understates the entropy of what is loosely bound.", "°C": [200, 300, 400], "rev-vdW-DF2_zero_point_change_on_adsorbing_eV": 0.03, "free_energy_of_adsorption_at_10_Pa_eV": {"rev-vdW-DF2": [0.3, 0.61, 0.91], "r²SCAN+rVV10": [0.14, 0.45, 0.75], "optB88-vdW": [0.25, 0.56, 0.86]}, "log10_rate_constant_per_s": {"rev-vdW-DF2": [7.0, 9.1, 10.5], "r²SCAN+rVV10": [5.3, 7.7, 9.3], "optB88-vdW": [6.5, 8.6, 10.1], "range": [1.7, 1.4, 1.2]}, "unbound_at_this_structure_or_too_weakly_bound_for_a_rate_in": ["RPBE"]}, "in_rev-vdW-DF2": {"bonded": "C to 1 Si (×2)", "bonds_to_the_slab_Å": {"C7–Si(s)": [2.0], "C13–Si(s)": [2.0]}, "own_bonds_Å": {"Cl1–Si2": 2.06, "Si2–Cl3": 2.06, "Si2–Cl4": 2.05, "Si2–C5": 1.88, "C5–C7": 1.55, "C7–C9": 1.5, "C9–C11": 1.35, "C5–C13": 1.55, "C11–C13": 1.5}, "bader_charge_e": -1.1, "bader_charges_e": {"Cl1": -0.74, "Si2": 2.79, "Cl3": -0.74, "Cl4": -0.73, "C5": -0.68, "C7": -0.53, "C9": -0.05, "C11": -0.05, "C13": -0.53}, "work_function_eV": {"clean": 4.95, "with_it": 4.78}, "largest_move_of_a_slab_atom_Å": 0.17, "wavenumbers_cm-1": "22 30 32 82 89 95 120 154 170 198 227 265 268 375 422 541 558 560 626 719 745 763 764 888 897 900 955 998 1044 1084 1084 1149 1158 1217 1236 1305 1529 2856 2957 2959 3092 3112", "poses_and_their_eV_above_it_on_the_structures_mesh": [["C to 1 Si (×2)", 0.0], ["C to 1 Si (×2)", 0.04], ["C to 1 Si (×4)", 0.11], ["H to 1 Ti; C to 1 Si and 1 Ti (×2); C to 1 Si (×2)", 0.25]], "structure_Å": "Cl1 0.00 0.00 3.43; Si2 0.49 -2.00 3.39; Cl3 2.53 -2.18 3.44; Cl4 -0.29 -2.89 5.06; C5 -0.13 -2.72 1.76; H6 0.41 -2.09 1.02; C7 -1.67 -2.62 1.61; H8 -2.13 -1.77 2.13; C9 -2.09 -3.96 2.14; H10 -3.11 -4.18 2.47; C11 -1.07 -4.84 2.14; H12 -1.13 -5.88 2.47; C13 0.19 -4.23 1.61; H14 1.11 -4.55 2.13; Si(s) -2.22 -2.48 -0.31; Si(s) 0.41 -4.76 -0.31"}, "run_times": ["a search for a fragment's poses with the learned potential PET-MAD (104 atoms): 733 s on 16 vCPUs (AMD EPYC).", "relaxations with a learned potential, and not DFT (104 atoms): 25 s on one shared H100.", "rev-vdW-DF2 relaxation of a slab, 6 runs (90 to 104 atoms): 52 to 228 s each on 16 vCPUs (AMD EPYC, Intel Xeon).", "rev-vdW-DF2 single point on a slab, with a search for lower electronic states, 3 runs (90 to 104 atoms): 22 to 539 s each on 16 vCPUs (AMD EPYC, Intel Xeon).", "r²SCAN+rVV10 single point on a slab, with a search for lower electronic states, 2 runs (90 to 104 atoms): 124 to 374 s each on 16 vCPUs (AMD EPYC, Intel Xeon).", "optB88-vdW single point on a slab, with a search for lower electronic states, 2 runs (90 to 104 atoms): 44 to 68 s each on 16 vCPUs (AMD EPYC, Intel Xeon).", "RPBE single point on a slab, with a search for lower electronic states, 2 runs (90 to 104 atoms): 38 to 41 s each on 16 vCPUs (AMD EPYC).", "rev-vdW-DF2 force constants of an adsorbate by finite differences in the DFT code, 3 runs (104 atoms): 526 to 1,261 s each on 16 vCPUs (AMD EPYC, Intel Xeon)."]}